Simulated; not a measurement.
{"material": "amorphous SiO₂/largely crystalline HfO₂ with an oxide layer of 75% Al and 25% Lu", "family": "dipole layers between amorphous silica and largely crystalline hafnia", "design": {"dopant": "Al", "codopant": "Lu", "share": 25}, "added_cations_1e14_per_cm2": {"Al": 5.44, "Lu": 1.81}, "method": "Learned potentials made this structure. NEP89 quenched the two films, and PET-MAD relaxed them, and then, with every mass set to 25 u, melted the middle of the stack at 5000 K, held it at 3200 K for 4.5 ps, cooled it to 1400 K in 9 ps and then to 100 K, and relaxed it. r²SCAN at 500 eV (PAW, Γ point, dipole correction) then relaxed it for up to 12 steps, towards 0.12 eV/Å. Atoms tagged 0 stayed where the potentials put them, and those tagged 2 moved as one body. The undoped stacks' and crystalline oxides' values were calculated beforehand in the DFT code, with the same PAW files. A threshold shift is the vacuum step of a blank, which is the same stack with a layer of HfO₂, less this stack's.", "check_against_measurements": "This method missed its check: for six elements, differences between mean shifts were 0.32 V off, where 0.25 was allowed and predicting no change gives 0.44. That supports a large change's direction, and not its size. The other quantities are unchecked. Measured with Al alone, in other stacks: +40 mV for each 10¹⁴/cm² (Suarez-Segovia et al., IEEE Electron Device Letters), and +0.12 V for 0.56 nm of its oxide (Zheng et al., IEEE Transactions on Electron Devices, 2022). No measured shift was compared for Lu.", "limits": "There is no silicon channel, gate metal or fixed charge, and the layer was put at the interface by hand. The potentials have no explicit long-range electrostatics. PET-MAD's energies favour large dipoles more than r²SCAN's do, so it probably exaggerates differences between layers. The slab's free faces can set its gap. The melt's height is fixed by an assumed volume for each oxide, which the added thickness mostly repeats.", "note": "This is one small glass. Its step scatters from glass to glass by 0.6 to 1.2 V, depending on the layer, so only the mean of many is a prediction. A state's shares are as the DFT code divides it among the atoms, and another division would give other shares.", "zero_of_the_shifts": "The blank only adds HfO₂ to HfO₂, which should shift nothing, yet its vacuum step lies 0.26 ± 0.05 V from that of the stack with no layer, for an unknown cause. So the zero of these shifts is unsure by about that much, and those from the blank were mostly more negative than the measured ones. This layer's mean shift is negative from the blank and positive from the stack with no layer, so the calculation doesn't show which way it moves a threshold.", "threshold_shift_of_all_cells_V": {"mean": -0.041, "standard_error": 0.077, "cells": 127, "mean_from_the_stack_with_no_layer": 0.223}, "r2SCAN": {"vacuum_step_hafnia_less_silica_eV": -0.241, "slab_gap_eV": 4.373, "highest_filled_state_shares": {"O": 0.93, "Si": 0.0, "Hf": 0.03, "Lu": 0.02, "Al": 0.01}, "lowest_empty_state_shares": {"O": 0.57, "Si": 0.16, "Hf": 0.16, "Lu": 0.1, "Al": 0.01}, "threshold_shift_V": -1.154, "largest_force_left_eV_per_angstrom": 0.071, "dopants": {"Al": {"effective_coordination_number": 4.14, "oxygen_bond_angstrom": 1.797, "share_of_its_oxygens_on_Si": 0.5, "share_of_its_oxygens_on_Hf": 0.55}, "Lu": {"effective_coordination_number": 5.88, "oxygen_bond_angstrom": 2.254, "share_of_its_oxygens_on_Si": 0.46, "share_of_its_oxygens_on_Hf": 0.54}}, "Si_O_Si_bridges": 41, "oxygens_on_one_Si": 14, "O_O_bonds": 0}, "structure_from_the_learned_potentials": {"cell_angstrom": [10.5, 10.5, 28.0], "elements": "O O Si O Si O O O O O Si Si O O O O O O O Si O O Si O O O O O Si O O O O Si O Si O Si O O Si O O O Si O O O Si O Si Si Si Si Si O O O O O O O O O Si Si Si Si O Si O Si O O O Hf O O O O O O O Hf Hf O O O O O Hf Hf O O O O O O Hf Hf O O Hf O Hf O O Hf Hf O Hf Hf O O Hf O Hf O O Hf O O O O O O Hf O Hf O O Hf O O O Hf O Hf Hf O O Hf Hf O Lu Al O O Al O O O Al Al O O Al O O O Lu O Al O", "tags": "11101100100001111100010011001010101110101001101101000000001100000111111121221212111222211121221111211111122112211222122221212222112211121122211211111111111111111111", "positions_angstrom": [[4.366, 3.446, 10.383], [10.416, 4.731, 9.644], [2.253, 0.592, 9.469], [2.556, 7.418, 8.652], [1.312, 3.811, 15.701], [9.871, 9.846, 11.58], [2.048, 0.667, 7.825], [3.734, 3.728, 5.892], [1.705, 9.528, 9.826], [0.396, 8.59, 7.608], [4.088, 7.032, 8.302], [5.14, 9.681, 6.773], [4.251, 5.845, 7.214], [2.47, 2.327, 13.037], [6.991, 6.854, 10.624], [4.734, 1.458, 12.232], [0.246, 7.388, 10.015], [0.963, 6.183, 12.018], [7.866, 5.01, 7.502], [4.957, 4.532, 6.576], [5.914, 10.472, 7.974], [8.227, 0.011, 9.177], [1.022, 4.642, 8.465], [4.654, 8.32, 7.512], [6.298, 1.625, 10.193], [6.209, 9.12, 10.116], [7.579, 8.41, 7.803], [7.849, 2.363, 8.242], [1.523, 1.28, 12.268], [9.134, 9.117, 5.731], [2.03, 10.296, 12.575], [1.551, 3.405, 7.553], [7.235, 4.312, 9.873], [1.189, 8.236, 8.956], [4.891, 7.88, 12.02], [10.406, 5.883, 10.822], [6.468, 4.96, 12.342], [7.139, 3.821, 8.322], [3.495, 5.229, 11.979], [9.204, 5.132, 5.36], [3.679, 4.934, 10.357], [6.347, 9.361, 5.697], [3.873, 10.435, 6.1], [2.337, 4.873, 9.446], [6.359, 8.125, 11.407], [7.524, 7.031, 5.616], [4.008, 1.08, 14.9], [1.451, 1.479, 10.591], [2.306, 0.413, 6.242], [3.805, 0.898, 9.781], [7.704, 5.474, 5.954], [7.001, 9.549, 8.798], [0.225, 5.644, 5.747], [2.143, 3.384, 6.012], [7.676, 8.526, 6.178], [5.615, 3.677, 7.793], [6.231, 4.824, 5.547], [2.024, 1.841, 5.508], [4.523, 6.188, 9.663], [8.838, 1.82, 10.815], [0.423, 7.21, 5.291], [0.58, 5.734, 7.341], [1.295, 9.807, 5.576], [1.266, 4.502, 5.182], [0.193, 8.676, 6.016], [4.002, 2.071, 13.583], [7.393, 5.379, 11.106], [7.801, 1.505, 9.624], [8.98, 5.601, 11.495], [9.299, 0.771, 11.964], [8.185, 0.694, 13.16], [4.788, 1.884, 10.661], [9.151, 7.094, 20.983], [1.312, 8.612, 17.372], [7.401, 9.847, 22.756], [5.654, 8.558, 22.377], [3.941, 0.536, 19.12], [2.155, 4.574, 20.793], [7.348, 8.528, 19.164], [3.905, 2.164, 22.815], [2.106, 0.752, 17.28], [5.359, 0.382, 17.002], [7.681, 10.438, 15.444], [9.157, 3.316, 22.381], [0.402, 0.73, 21.282], [5.659, 4.566, 20.796], [0.407, 2.164, 22.81], [0.642, 2.976, 18.657], [0.477, 4.673, 16.806], [5.481, 9.292, 14.201], [9.152, 8.559, 22.375], [9.008, 9.846, 18.666], [3.898, 9.848, 22.751], [7.402, 7.407, 22.803], [0.421, 7.25, 15.224], [8.847, 5.823, 17.088], [5.541, 2.951, 17.004], [7.32, 5.711, 19.218], [7.403, 5.975, 21.276], [1.53, 8.817, 15.297], [7.299, 0.515, 18.922], [3.573, 8.724, 15.79], [5.659, 9.608, 18.687], [0.469, 5.804, 19.121], [2.248, 9.789, 18.699], [3.9, 7.409, 22.802], [3.903, 4.604, 22.748], [0.205, 6.74, 17.11], [2.133, 4.559, 18.516], [0.398, 9.85, 22.747], [3.901, 5.978, 21.276], [9.356, 1.141, 14.953], [3.831, 3.261, 18.886], [7.407, 2.162, 22.818], [3.903, 0.73, 21.289], [0.404, 4.605, 22.744], [5.712, 4.322, 18.624], [5.657, 9.817, 20.798], [2.154, 7.097, 20.979], [5.657, 3.313, 22.383], [2.156, 1.845, 20.994], [0.387, 0.212, 19.147], [5.652, 7.091, 20.986], [9.23, 8.244, 17.548], [2.15, 9.82, 20.793], [9.155, 4.57, 20.793], [2.156, 3.316, 22.379], [5.656, 1.841, 21.001], [3.844, 1.951, 17.396], [7.493, 3.164, 18.507], [9.154, 1.845, 20.997], [7.404, 0.728, 21.29], [3.866, 8.488, 18.726], [5.746, 5.773, 17.197], [3.97, 5.767, 19.086], [2.152, 8.561, 22.372], [7.384, 8.68, 12.527], [7.192, 1.759, 17.047], [0.402, 5.98, 21.271], [7.407, 4.603, 22.751], [9.147, 9.82, 20.796], [7.432, 7.06, 17.737], [4.138, 7.021, 17.34], [0.403, 7.409, 22.798], [0.993, 8.625, 11.922], [7.172, 9.808, 13.836], [9.379, 0.888, 17.234], [8.174, 2.609, 15.634], [4.724, 10.066, 15.549], [0.501, 2.363, 15.743], [4.668, 3.456, 13.961], [5.877, 8.299, 17.093], [2.277, 5.898, 13.296], [0.522, 1.596, 17.553], [2.648, 3.454, 16.636], [10.48, 1.593, 12.82], [4.956, 4.962, 13.186], [4.277, 6.244, 14.202], [1.661, 4.651, 14.386], [2.412, 7.799, 13.508], [9.309, 4.288, 18.564], [2.345, 6.201, 17.176], [4.302, 7.941, 13.66], [0.202, 10.135, 14.87]]}, "structure_after_r2SCAN": {"cell_angstrom": [10.5, 10.5, 28.0], "elements": "O O Si O Si O O O O O Si Si O O O O O O O Si O O Si O O O O O Si O O O O Si O Si O Si O O Si O O O Si O O O Si O Si Si Si Si Si O O O O O O O O O Si Si Si Si O Si O Si O O O Hf O O O O O O O Hf Hf O O O O O Hf Hf O O O O O O Hf Hf O O Hf O Hf O O Hf Hf O Hf Hf O O Hf O Hf O O Hf O O O O O O Hf O Hf O O Hf O O O Hf O Hf Hf O O Hf Hf O Lu Al O O Al O O O Al Al O O Al O O O Lu O Al O", "tags": "11101100100001111100010011001010101110101001101101000000001100000111111121221212111222211121221111211111122112211222122221212222112211121122211211111111111111111111", "positions_angstrom": [[4.34, 3.488, 10.333], [10.36, 4.697, 9.579], [2.284, 0.558, 9.456], [2.556, 7.418, 8.652], [1.288, 3.922, 15.349], [9.897, 9.991, 11.374], [2.048, 0.667, 7.825], [3.734, 3.728, 5.892], [1.73, 9.506, 9.835], [0.396, 8.59, 7.608], [4.088, 7.032, 8.302], [5.14, 9.681, 6.773], [4.251, 5.845, 7.214], [2.453, 2.381, 12.919], [7.099, 6.875, 10.497], [4.749, 1.585, 12.176], [0.14, 7.403, 9.92], [0.88, 6.217, 11.847], [7.866, 5.01, 7.502], [4.957, 4.532, 6.576], [5.914, 10.472, 7.974], [8.22, 0.016, 9.178], [1.022, 4.642, 8.465], [4.654, 8.32, 7.512], [6.306, 1.646, 10.173], [6.224, 9.135, 10.128], [7.579, 8.41, 7.803], [7.849, 2.363, 8.242], [1.5, 1.288, 12.255], [9.134, 9.117, 5.731], [1.858, 10.284, 12.745], [1.551, 3.405, 7.553], [7.194, 4.306, 9.866], [1.189, 8.236, 8.956], [5.078, 7.715, 12.018], [10.31, 5.884, 10.702], [6.448, 5.075, 12.312], [7.139, 3.821, 8.322], [3.514, 5.368, 11.951], [9.204, 5.132, 5.36], [3.681, 4.98, 10.352], [6.347, 9.361, 5.697], [3.873, 10.435, 6.1], [2.304, 4.908, 9.474], [6.486, 8.1, 11.372], [7.524, 7.031, 5.616], [4.024, 1.285, 14.747], [1.49, 1.422, 10.587], [2.306, 0.413, 6.242], [3.83, 0.905, 9.751], [7.704, 5.474, 5.954], [7.001, 9.549, 8.798], [0.225, 5.644, 5.747], [2.143, 3.384, 6.012], [7.676, 8.526, 6.178], [5.615, 3.677, 7.793], [6.231, 4.824, 5.547], [2.024, 1.841, 5.508], [4.543, 6.202, 9.647], [8.914, 1.967, 10.64], [0.423, 7.21, 5.291], [0.58, 5.734, 7.341], [1.295, 9.807, 5.576], [1.266, 4.502, 5.182], [0.193, 8.676, 6.016], [3.999, 2.276, 13.458], [7.372, 5.396, 11.062], [7.794, 1.514, 9.589], [8.954, 5.554, 11.465], [9.323, 0.901, 11.775], [8.14, 0.824, 12.876], [4.792, 1.938, 10.603], [9.147, 7.284, 20.49], [1.339, 8.769, 16.865], [7.397, 10.037, 22.263], [5.65, 8.748, 21.883], [3.909, 0.672, 18.674], [2.151, 4.764, 20.3], [7.342, 8.68, 18.647], [3.901, 2.354, 22.322], [2.096, 0.877, 16.819], [5.379, 0.563, 16.68], [7.599, 10.679, 15.186], [9.153, 3.506, 21.888], [0.398, 0.92, 20.789], [5.655, 4.756, 20.303], [0.403, 2.354, 22.317], [0.644, 3.163, 18.233], [0.44, 4.846, 16.37], [5.497, 9.596, 13.765], [9.148, 8.749, 21.882], [8.987, 10.013, 18.199], [3.894, 10.038, 22.258], [7.398, 7.597, 22.31], [0.449, 7.584, 14.622], [8.86, 6.021, 16.521], [5.508, 3.127, 16.611], [7.357, 5.909, 18.718], [7.399, 6.165, 20.783], [1.534, 9.191, 14.88], [7.286, 0.67, 18.511], [3.619, 8.936, 15.229], [5.641, 9.711, 18.232], [0.469, 6.04, 18.61], [2.272, 9.908, 18.234], [3.896, 7.599, 22.309], [3.899, 4.794, 22.255], [0.223, 6.932, 16.536], [2.143, 4.769, 18.071], [0.394, 10.04, 22.254], [3.897, 6.168, 20.783], [9.296, 1.401, 14.669], [3.813, 3.431, 18.485], [7.403, 2.352, 22.324], [3.899, 0.92, 20.795], [0.4, 4.795, 22.251], [5.689, 4.512, 18.176], [5.653, 10.007, 20.305], [2.15, 7.287, 20.485], [5.653, 3.503, 21.89], [2.152, 2.035, 20.501], [0.391, 0.376, 18.653], [5.648, 7.281, 20.493], [9.274, 8.413, 17.088], [2.146, 10.01, 20.3], [9.151, 4.76, 20.3], [2.152, 3.506, 21.886], [5.652, 2.031, 20.508], [3.827, 2.099, 17.016], [7.471, 3.36, 18.137], [9.15, 2.035, 20.504], [7.4, 0.918, 20.796], [3.868, 8.635, 18.076], [5.812, 5.913, 16.715], [3.978, 5.945, 18.539], [2.148, 8.751, 21.879], [7.553, 8.661, 12.456], [7.156, 1.958, 16.715], [0.398, 6.17, 20.778], [7.403, 4.793, 22.258], [9.143, 10.01, 20.303], [7.448, 7.224, 17.209], [4.186, 7.11, 16.63], [0.399, 7.599, 22.305], [0.776, 8.574, 11.928], [7.216, 9.95, 13.599], [9.33, 1.139, 16.882], [8.134, 2.875, 15.313], [4.845, 10.246, 15.22], [0.49, 2.494, 15.39], [4.587, 3.686, 13.834], [5.898, 8.488, 16.512], [2.166, 6.02, 13.033], [0.518, 1.724, 17.218], [2.632, 3.606, 16.248], [10.458, 1.722, 12.678], [4.984, 5.242, 13.219], [4.504, 6.529, 14.367], [1.632, 4.739, 14.033], [2.526, 7.808, 13.127], [9.298, 4.492, 18.062], [2.343, 6.364, 16.629], [4.314, 8.13, 13.541], [0.0, 10.314, 14.709]]}, "run_times": ["melt and quench of 2 cells with the learned potential PET-MAD, 64 runs (164 atoms): 2,126 to 6,002 s each on 4 vCPUs (AMD EPYC, Intel Xeon).", "r²SCAN relaxation, 128 runs (164 atoms): 113 to 1,000 s each on 16 vCPUs (AMD EPYC, Intel Xeon).", "HSE06 single point, 4 runs (164 atoms): 379 to 558 s each on 16 vCPUs (AMD EPYC)."]}